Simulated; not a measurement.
{"conductor": "Mo (bcc)", "grain_boundary": "asymmetric 40.5° boundary (5 -14 3)/(-5 -13 6) (Σ23)", "guest": "C", "series": ["One C atom in each repeat of the asymmetric 40.5° boundary (5 -14 3)/(-5 -13 6) (Σ23) of Mo (bcc)"], "method_of_the_energies": "Plane-wave PAW DFT in our DFT code, at 0 K, without vibrations or spin–orbit coupling. The periodic cell has 288 atoms, and two boundaries about 15 Å apart, which an inversion makes alike. r²SCAN relaxed its atoms (to 0.015 eV/Å, on a coarser mesh, and without the program's test for saddles) and its third vector. The energies are single points on a mesh of 14 k-points in the whole zone, in a single layer along the normal, with a Gaussian smearing of 0.15 eV extrapolated to none, and with the search for lower electronic states on. Those in PBEsol and RPBE are on r²SCAN's structures, scaled evenly to each method's own bulk volume. The plane waves fade out smoothly around 540 eV in r²SCAN, 510 eV in PBEsol and 510 eV in RPBE. The segregation energy is the cost of moving the guest to the boundary from the perfect crystal, so a negative one favours the boundary. In the perfect crystal the guest has the lowest of 2 forms that r²SCAN relaxed, in holes that a learned potential proposed or in an atom's place. That cell is fixed, and has 144 sites and 64 k-points. Any of the host's atoms that are gained or lost count at the bulk's energy. The clean boundary has the same cutoffs and k-points.", "method_of_the_resistance": "Landauer transmission at zero bias between two semi-infinite perfect crystals, from plane-wave PAW DFT in our DFT code, in r²SCAN, PBEsol and LAK (the meta-GGA of Lebeda, Aschebrock and Kümmel), all on one structure. The junction's potential comes from a slab of 433 atoms, with about 15 Å or more of each crystal, k-points that span 38 Å or more, a Gaussian smearing of 0.1 eV and no search for lower electronic states. Each crystal's potential comes from a bulk run of its own. The plane waves fade out smoothly around 540 eV in r²SCAN, 510 eV in PBEsol and 570 eV in LAK. The conductance per area, G, is averaged over the electrons' energies at 300 K, with the atoms at rest, and is summed over 42 inequivalent k-points in r²SCAN, on a fixed mesh of 10×8. With G₁ and G₂ the perfect crystals' ballistic conductances, the specific resistance is 1/G − (1/G₁ + 1/G₂)/2, a formula that takes the arriving electrons' directions to be randomised. 1 fΩ m² is 10⁻¹⁵ Ω m². The junction is one boundary of the periodic cell, cut midway to the next on each side, and not relaxed again. The program's second, refined self-consistent run was left out.", "structure_found_by": "The clean boundary is the lowest that r²SCAN relaxed after a search on learned potentials. The learned potential PET-MAD relaxed one C atom in each of 262 of the boundary's holes, which gave 82 unlike sites that lie within 4 Å of its plane and beside a disturbed atom. This series takes that potential's three lowest, and others spread evenly over its ranks. This one was number 52 from the lowest, and r²SCAN relaxed it, with no annealing. The guests repeat with the cell.", "tests": "For three lone O and C atoms at such boundaries in Ru and Cu, finer meshes at the boundary changed the segregation energy by at most 0.025 eV (2.5%). A finer sum over k-points, with 15 Å of each crystal in place of 11, changed the added resistance by at most 3% of itself. Thicker grains weren't tested with a guest. Without one, grains about 1.7 times as thick changed the resistance by 7% in MoSi2, by 4% in Cu and by under 2% in seven other conductors. On 15 ordered grain boundaries in 11 conductors, 25 Å of each crystal in the slab changed the resistance by at most 0.5%. As a second code, SIESTA with TBtrans repeated 21 of our smaller general boundaries and faults in PBEsol, on the same structures and by the same formula. Of those, 9 had guests, and all were drawn at random. Our DFT code's whole resistance differed from SIESTA's by a median 0.9%, and by at most 19%.", "lab_check": "We found no usable measurement of what a known amount of an impurity adds to a boundary's resistance. On elemental metals' clean boundaries this method missed its lab check, as in earlier studies, since real polycrystals resisted up to several times as much. These energies haven't been compared with measurements.", "geometry": {"chosen": "At random, from the boundaries with unlike planes on the two sides that fit a small periodic cell, are turned by over 15° and lie over 10° from a symmetric one, leaving out those near Σ3 to Σ11. It stands for a general boundary, but isn't a draw from a real film's.", "lower grain": {"plane": "(5 -14 3)", "along_x": "[-1 -1 -3]"}, "upper grain": {"plane": "(-5 -13 6)", "along_x": "[-1 -1 -3]"}, "disorientation_deg": 40.5, "that_smallest_equivalent_rotation's_axis_from_the_boundary's_normal_deg": 90, "sigma": 23, "largest_strain_of_either_grain_in_the_plane_percent": 0.0, "r²SCAN_lattice_constants_A": [3.151, 3.151, 3.151]}, "guests_per_nm2": 0.66, "segregation_energy_eV": {"r²SCAN": -0.94, "PBEsol": -0.94, "RPBE": -0.89}, "resistance": {"r²SCAN": {"specific_resistance_fOhm_m2": 0.976, "conductance_per_fOhm_m2": 0.5564, "perfect_crystal's_ballistic_conductance_per_fOhm_m2": {"lower grain": 1.23, "upper grain": 1.21}, "percent_of_channels_reflected": {"lower grain": 54.7, "upper grain": 54.0}, "percent_that_must_reflect_for_want_of_a_channel_at_the_same_wavevector_of_this_cell": {"lower grain": 4.0, "upper grain": 3.0}, "change_in_the_resistance_on_every_other_k_point_percent": 0.8}, "PBEsol": {"specific_resistance_fOhm_m2": 0.936, "conductance_per_fOhm_m2": 0.5772, "perfect_crystal's_ballistic_conductance_per_fOhm_m2": {"lower grain": 1.26, "upper grain": 1.25}, "percent_of_channels_reflected": {"lower grain": 54.3, "upper grain": 53.8}, "percent_that_must_reflect_for_want_of_a_channel_at_the_same_wavevector_of_this_cell": {"lower grain": 4.0, "upper grain": 3.0}, "change_in_the_resistance_on_every_other_k_point_percent": 0.1}, "LAK": {"specific_resistance_fOhm_m2": 1.03, "conductance_per_fOhm_m2": 0.5311, "perfect_crystal's_ballistic_conductance_per_fOhm_m2": {"lower grain": 1.18, "upper grain": 1.16}, "percent_of_channels_reflected": {"lower grain": 55.1, "upper grain": 54.3}, "percent_that_must_reflect_for_want_of_a_channel_at_the_same_wavevector_of_this_cell": {"lower grain": 4.0, "upper grain": 3.0}, "change_in_the_resistance_on_every_other_k_point_percent": 1.0}}, "its_range_across_methods_as_percent_of_their_mean": 9.5, "resistivity_that_one_such_boundary_across_a_line_every_10_nm_would_add_uOhm_cm": {"r²SCAN": 9.76, "PBEsol": 9.36, "LAK": 10.3}, "the_clean_boundary": {"r²SCAN_energy_J_m2": 2.13, "specific_resistance_fOhm_m2": {"r²SCAN": 0.928, "PBEsol": 0.891, "LAK": 0.975}}, "added_resistance": {"fOhm_m2": {"r²SCAN": 0.049, "PBEsol": 0.045, "LAK": 0.055}, "as_percent_of_the_clean": {"r²SCAN": 5.2, "PBEsol": 5.0, "LAK": 5.6}, "agreement": "Every method has the resistance rise.", "fOhm_m2_on_every_other_k_point": {"r²SCAN": 0.046, "PBEsol": 0.042, "LAK": 0.055}}, "the_boundary": {"about": "In r²SCAN, against the perfect crystal with as many atoms. An atom is disturbed if its dozen or so nearest neighbours lie, as a root mean square, over 0.27 Å from their places on either side. Those counts, the distances and the holes are of the host's atoms alone. A guest's neighbours reach to 1.25 times its shortest bond to another element, allowing for the atoms' sizes.", "guests": [{"height_over_the_boundary's_plane_A": 1.7, "neighbours_A": [["Mo", 1.99], ["Mo", 2.0], ["Mo", 2.1], ["Mo", 2.14], ["Mo", 2.19], ["Mo", 2.19]], "Voronoi_volume_A3": 9.3, "Bader_charge_e": -1.58}], "the_guest_in_the_bulk": {"sort": "an added atom", "neighbours_A": [["Mo", 1.95], ["Mo", 1.95], ["Mo", 2.18], ["Mo", 2.18], ["Mo", 2.18], ["Mo", 2.18]], "Voronoi_volume_A3": 9.2, "Bader_charge_e": -1.56}, "farthest_that_a_host_atom_moved_A": 0.49, "with_the_guests": {"repeat's_area_A2": 150.6, "excess_volume_A3_per_A2": 0.26, "disturbed_atoms_per_nm2": 34.5, "thickness_of_their_layer_A": 5.7, "change_in_pairs_within_3.8_A_per_nm2": {"Mo–Mo": -10.0}, "shortest_distances_A": {"Mo–Mo": {"here": 2.44, "in_the_bulk": 2.73}}, "roomiest_hole's_distance_to_its_atoms_A": {"here": 2.15, "in_the_bulk": 1.76}}, "clean": {"repeat's_area_A2": 150.6, "excess_volume_A3_per_A2": 0.23, "disturbed_atoms_per_nm2": 34.5, "thickness_of_their_layer_A": 5.6, "change_in_pairs_within_3.8_A_per_nm2": {"Mo–Mo": -10.6}, "shortest_distances_A": {"Mo–Mo": {"here": 2.42, "in_the_bulk": 2.73}}, "roomiest_hole's_distance_to_its_atoms_A": {"here": 2.12, "in_the_bulk": 1.76}}}, "structure": {"repeat_in_the_plane_A": [[10.4499, 0.0, 0.0], [0.95, 14.4074, 0.0]], "lower_crystal": {"fills_the_heights_below_A": 0.0, "vectors_A": [[-5.225, 0.0, 0.0], [-0.95, -14.4074, 0.0], [0.475, -5.1992, 0.2078]], "atoms_A": [["Mo", 10.687, 9.803, -0.104]]}, "atoms_between_A": [["Mo", 0.705, 4.614, 0.061], ["Mo", 5.929, 4.614, 0.063], ["Mo", 2.142, 13.806, 0.332], ["Mo", 7.368, 13.808, 0.334], ["Mo", 2.612, 8.613, 0.533], ["Mo", 7.838, 8.612, 0.538], ["Mo", 3.086, 3.418, 0.693], ["Mo", 8.311, 3.42, 0.697], ["Mo", 4.514, 12.613, 0.961], ["Mo", 9.738, 12.613, 0.964], ["Mo", 4.989, 7.424, 1.155], ["Mo", 10.216, 7.424, 1.159], ["Mo", 0.235, 2.233, 1.318], ["Mo", 5.462, 2.233, 1.319], ["Mo", 6.889, 11.421, 1.6], ["Mo", 1.663, 11.422, 1.601], ["Mo", 2.132, 6.239, 1.753], ["Mo", 7.363, 6.242, 1.756], ["Mo", 2.62, 1.03, 1.951], ["Mo", 7.846, 1.028, 1.955], ["Mo", 4.033, 10.237, 2.221], ["Mo", 9.26, 10.236, 2.226], ["Mo", 4.513, 5.056, 2.372], ["Mo", 9.735, 5.055, 2.376], ["Mo", 11.163, 14.245, 2.582], ["Mo", 5.941, 14.244, 2.585], ["Mo", 6.418, 9.052, 2.856], ["Mo", 1.19, 9.049, 2.86], ["Mo", 1.651, 3.866, 2.951], ["Mo", 6.881, 3.865, 2.954], ["Mo", 3.101, 13.042, 3.264], ["Mo", 8.327, 13.042, 3.269], ["Mo", 3.55, 7.875, 3.433], ["Mo", 8.776, 7.87, 3.443], ["Mo", 4.051, 2.664, 3.578], ["Mo", 9.275, 2.665, 3.585], ["Mo", 5.441, 11.864, 3.875], ["Mo", 10.665, 11.858, 3.879], ["Mo", 5.951, 6.669, 4.052], ["Mo", 0.724, 6.67, 4.064], ["Mo", 1.204, 1.477, 4.202], ["Mo", 6.435, 1.476, 4.208], ["Mo", 2.614, 10.684, 4.52], ["Mo", 7.838, 10.68, 4.525], ["Mo", 3.054, 5.485, 4.632], ["Mo", 8.291, 5.481, 4.652], ["Mo", 3.605, 0.262, 4.855], ["Mo", 8.824, 0.262, 4.865], ["Mo", 4.975, 9.515, 5.127], ["Mo", 10.209, 9.507, 5.137], ["Mo", 5.468, 4.287, 5.272], ["Mo", 10.68, 4.282, 5.277], ["Mo", 1.67, 13.506, 5.441], ["Mo", 6.896, 13.505, 5.461], ["Mo", 2.602, 3.113, 5.744], ["Mo", 7.838, 3.116, 5.761], ["Mo", 7.346, 8.289, 5.805], ["Mo", 2.124, 8.276, 5.815], ["Mo", 4.536, 7.099, 6.19], ["Mo", 9.745, 7.093, 6.217], ["Mo", 9.207, 12.373, 6.382], ["Mo", 3.97, 12.391, 6.385], ["Mo", 4.968, 1.898, 6.469], ["Mo", 10.198, 1.89, 6.475], ["Mo", 6.279, 11.141, 6.74], ["Mo", 1.055, 11.13, 6.752], ["Mo", 6.786, 5.932, 7.113], ["Mo", 1.563, 5.906, 7.119], ["Mo", 2.279, 0.846, 7.129], ["Mo", 7.486, 0.852, 7.146], ["Mo", 3.587, 9.907, 7.374], ["Mo", 8.809, 9.866, 7.381], ["Mo", 3.86, 4.594, 7.438], ["Mo", 9.081, 4.579, 7.553], ["Mo", 11.313, 13.953, 7.792], ["Mo", 6.05, 13.958, 7.802], ["Mo", 1.419, 3.181, 8.037], ["Mo", 6.621, 3.197, 8.051], ["Mo", 6.025, 8.996, 8.236], ["Mo", 0.831, 8.975, 8.246], ["Mo", 3.956, 7.171, 8.565], ["Mo", 9.414, 6.96, 8.656], ["Mo", 7.493, 11.667, 8.939], ["Mo", 2.266, 11.719, 8.95], ["Mo", 8.881, 13.853, 9.179], ["Mo", 9.28, 1.976, 9.188], ["Mo", 4.055, 2.083, 9.218], ["Mo", 3.586, 13.971, 9.22], ["Mo", 5.241, 4.89, 9.521], ["Mo", 10.605, 4.457, 9.687], ["Mo", 6.826, 6.84, 9.786], ["Mo", 1.556, 6.696, 9.843], ["Mo", 4.641, 11.224, 9.901], ["Mo", 9.895, 11.165, 9.911], ["Mo", 8.347, 8.955, 9.952], ["C", 5.856, 3.046, 9.998], ["Mo", 3.073, 9.015, 9.999], ["Mo", 5.997, 13.513, 10.384], ["Mo", 1.208, 1.533, 10.401], ["Mo", 11.245, 13.561, 10.406], ["Mo", 6.547, 1.23, 10.439], ["Mo", 7.793, 3.812, 10.683], ["Mo", 2.602, 3.873, 10.685], ["Mo", 9.207, 6.134, 11.091], ["Mo", 3.942, 6.247, 11.138], ["Mo", 5.435, 8.513, 11.176], ["Mo", 10.679, 8.466, 11.195], ["Mo", 6.937, 10.726, 11.344], ["Mo", 1.706, 10.749, 11.361], ["Mo", 3.147, 13.083, 11.606], ["Mo", 8.389, 13.002, 11.61], ["Mo", 3.598, 1.017, 11.745], ["Mo", 8.841, 0.99, 11.751], ["Mo", 5.002, 3.326, 11.938], ["Mo", 10.218, 3.296, 12.021], ["Mo", 6.391, 5.667, 12.255], ["Mo", 1.173, 5.643, 12.293], ["Mo", 7.839, 7.957, 12.465], ["Mo", 2.588, 7.98, 12.493], ["Mo", 9.303, 10.254, 12.606], ["Mo", 4.074, 10.293, 12.618], ["Mo", 10.728, 12.566, 12.795], ["Mo", 5.503, 12.572, 12.798], ["Mo", 0.762, 0.516, 13.012], ["Mo", 5.973, 0.503, 13.018], ["Mo", 2.166, 2.812, 13.197], ["Mo", 7.369, 2.794, 13.199], ["Mo", 8.771, 5.105, 13.48], ["Mo", 3.554, 5.119, 13.498], ["Mo", 10.202, 7.441, 13.703], ["Mo", 4.986, 7.467, 13.711], ["Mo", 6.429, 9.761, 13.864], ["Mo", 1.206, 9.768, 13.874], ["Mo", 7.874, 12.078, 14.051], ["Mo", 2.654, 12.096, 14.055], ["Mo", 8.351, 0.005, 14.272], ["Mo", 3.13, 0.021, 14.276], ["Mo", 9.753, 2.307, 14.488], ["Mo", 4.53, 2.306, 14.491], ["Mo", 5.933, 4.615, 14.707], ["Mo", 0.712, 4.613, 14.732], ["Mo", 7.361, 6.931, 14.931], ["Mo", 2.14, 6.944, 14.949], ["Mo", 8.799, 9.254, 15.112], ["Mo", 3.577, 9.266, 15.125]], "upper_crystal": {"fills_the_heights_above_A": 15.223, "vectors_A": [[-5.225, 0.0, 0.0], [-0.95, -14.4074, 0.0], [1.425, 2.3177, 0.2078]], "atoms_A": [["Mo", 8.801, 9.26, 15.119]]}}, "run_times": ["relaxations of the guest in the boundary's holes, on the learned potential PET-MAD (288 atoms): 974 s on 32 vCPUs (AMD EPYC).", "r²SCAN relaxation of the boundary with its guest, in our DFT code (288 atoms): 20 s on one H200.", "r²SCAN single points of the grains' perfect crystals, in our DFT code, 2 runs (1 atoms): 8 to 12 s each on one H200.", "r²SCAN relaxation of the clean boundary, in our DFT code (286 atoms): 16 s on one H200.", "relaxations of the guest in the perfect crystal's holes, on the learned potential PET-MAD (145 atoms): 44 s on 32 vCPUs (AMD EPYC).", "r²SCAN relaxation of the guest in the perfect crystal, in our DFT code, 2 runs (144 to 145 atoms): 14 to 24 s each on one H200.", "r²SCAN single point of the perfect supercell, in our DFT code, 2 runs (144 atoms): 8 to 79 s each on one H200.", "r²SCAN single point of the guest in the perfect crystal, in our DFT code (145 atoms): 89 s on one H200.", "PBEsol relaxation of the bulk, in our DFT code (1 atoms): 7 s on 16 vCPUs (AMD EPYC).", "PBEsol single point of the guest in the perfect crystal, in our DFT code (145 atoms): 55 s on one H200.", "PBEsol single point of the perfect supercell, in our DFT code (144 atoms): 38 s on one H200.", "RPBE relaxation of the bulk, in our DFT code (1 atoms): 9 s on 16 vCPUs (AMD EPYC).", "RPBE single point of the guest in the perfect crystal, in our DFT code (145 atoms): 60 s on one H100.", "RPBE single point of the perfect supercell, in our DFT code (144 atoms): 38 s on one H200.", "r²SCAN single point of the bicrystal with its guests, in our DFT code (288 atoms): 162 s on one H200.", "PBEsol single point of the bicrystal with its guests, in our DFT code (288 atoms): 97 s on one H200.", "PBEsol single points of the grains' perfect crystals, in our DFT code (1 atoms): 18 s on one H200.", "RPBE single point of the bicrystal with its guests, in our DFT code (288 atoms): 92 s on one H200.", "RPBE single points of the grains' perfect crystals, in our DFT code (1 atoms): 10 s on one H200.", "r²SCAN single point of the bicrystal, in our DFT code (286 atoms): 163 s on one H200.", "PBEsol single point of the bicrystal, in our DFT code (286 atoms): 86 s on one H200.", "RPBE single point of the bicrystal, in our DFT code (286 atoms): 91 s on one H200.", "r²SCAN transmission in our DFT code, 2 runs (432 to 433 atoms): 534 to 554 s each on one H200.", "PBEsol transmission in our DFT code, 2 runs (432 to 433 atoms): 523 to 567 s each on one H200.", "LAK transmission in our DFT code, 2 runs (432 to 433 atoms): 603 to 610 s each on one H200.", "r²SCAN relaxation of the boundary with its guests taken out again, in our DFT code (286 atoms): 23 s on one H200."]}